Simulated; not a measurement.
{"formula": "ScOsH5", "space_group": "Cmcm", "property": "electric field gradients and quadrupole couplings", "method": {"name": "r²SCAN", "program": "dft", "known_error": "These runs use's own PAW data, which differ from the ground state's."}, "notes": ["The gradients are for atoms at rest. Vzz is the tensor's principal value of largest size. A coupling is the size of eQVzz/h, for the isotope's tabulated quadrupole moment Q (Stone, IAEA, INDC(NDS)-0833, 2021). A site's number counts its element's sites in the structure's order.", "Spin–orbit coupling is left out, which can move the gradients at and beside Os. In our tests it moved some heavy elements' by next to nothing, and Bi's in Bi₂Se₃ by over half.", "We haven't compared a gradient at Os with measurement, so the known error doesn't cover it.", "Our tests had no ²H.", "The remaining notes are on the crystal's structure and ground state.", "The gap in r²SCAN is typically 20 to 30% too narrow, by our tests.", "With spin–orbit coupling a gap in r²SCAN is usually too narrow, so it needn't be nearer the real one than the gap without."], "caution": "Some of these results are doubtful; see the notes after them.", "values": {"sites": {"Sc": {"Vzz_1e21_V_per_m2": -2.12, "asymmetry": 0.05, "isotope": "45Sc", "quadrupole_coupling_size_MHz": 11.3, "highest_NQR_line_MHz": 2.41}, "Os": {"Vzz_1e21_V_per_m2": 30.4, "asymmetry": 0.05, "Vzz_axis": "at 82° to the line to its nearest atom, an H", "isotope": "189Os", "quadrupole_coupling_size_MHz": 632, "highest_NQR_line_MHz": 316}, "H1": {"Vzz_1e21_V_per_m2": 0.55, "asymmetry": 0.95, "isotope": "2H", "quadrupole_coupling_size_MHz": 0.038, "highest_NQR_line_MHz": 0.038}, "H2": {"Vzz_1e21_V_per_m2": 1.13, "asymmetry": 0.35, "isotope": "2H", "quadrupole_coupling_size_MHz": 0.078, "highest_NQR_line_MHz": 0.065}}}, "structure": {"cell": {"a": 4.539, "b": 8.076, "c": 5.889}, "sites": [["Sc", "4c", 0, 0.3231, 0.25], ["Os", "4a", 0, 0, 0], ["H", "4c", 0, 0.8782, 0.25], ["H", "16h", 0.2237, 0.3697, 0.5628]], "relaxed_in": "r²SCAN", "starting_structure": "a guess, made by putting other elements into another crystal's structure, and relaxing or resizing it with learned potentials"}, "ground_state": {"method": "r²SCAN", "program": "dft", "energy_above_hull_meV_per_atom": 0, "magnetic_order": "none"}, "notes_on_the_results": {"notes": ["Among the atoms of Os, Vzz lies along 2 different directions.", "By Löwdin's projections in the DFT code, Os's d orbitals hold 7.24 electrons, and dxy + dx²−y² − (dxz + dyz)/2 − dz² is +0.05, with z along the axis of Vzz. These counts move charge from anions to cations, so they compare only between sites with like neighbours, and to about 0.03 electron. A positive imbalance makes Vzz more positive, but uneven p orbitals, which aren't counted, often outweigh it.", "Where the asymmetry is near 1, Vzz's sign and axis say little."]}, "run_times": {"this_property": ["r²SCAN single point with electric field gradients (14 atoms, 384 k-points): 14 s on 4 vCPUs (Intel Xeon).", "r²SCAN single point (14 atoms, 384 k-points): 14 s on 4 vCPUs (Intel Xeon).", "Together these used 1.9 vCPU-minutes."]}}